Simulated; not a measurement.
{"formula": "Ti5Si3", "space_group": "P6_3/mcm", "property": "a calculation that gave no result", "of": {"calculation": "a core-hole calculation", "settings": {"element": "Si", "functional": "hse06"}}, "method": {"name": "a core-hole calculation in HSE06, for the crystal as relaxed in r²SCAN", "program": "dft"}, "structure": {"cell": {"a": 7.445, "c": 5.112}, "sites": [["Ti", "4d", "1/3", "2/3", 0], ["Ti", "6g", 0.2506, 0, 0.25], ["Si", "6g", 0.6081, 0, 0.25]], "relaxed_in": "r²SCAN", "starting_structure": "a measured one from the Crystallography Open Database"}, "ground_state": {"method": "r²SCAN", "program": "dft", "energy_above_hull_meV_per_atom": 0, "magnetic_order": "none"}, "notes_on_the_results": {"notes": ["The DFT code gave no binding energy, since with the hole the supercell's moments or occupations changed by more than it allows for a hole."]}, "run_times": {"this_calculation": ["HSE06 single point (16 atoms, 128 k-points): 5.8 min on 16 vCPUs (AMD EPYC).", "HSE06 ΔSCF core-level binding energy from a ground state and a spin-polarised core-hole run, with its final state rejected (64 atoms, 32 k-points): 4.6 h on 32 vCPUs (Intel Xeon).", "Together these used 149 vCPU-hours."]}}